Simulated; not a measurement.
{"formula": "Hf3Pd3Al2", "space_group": "P6_3/mcm", "property": "orbital make-up of the electronic states", "method": {"name": "r²SCAN, with Löwdin's projections of the states", "program": "our DFT code", "known_error": "In our tests on 61 crystals, our DFT code and VASP agreed within 0.05 eV on a centre and 1 point on a share nine times in ten, but another choice of orbitals often changes a share by 10 to 60% of itself, and typically moves a centre by 0.1 eV, or by 0.3 for an early metal's d and 0.7 for a metal's p."}, "notes": ["Our DFT code projects the states on free atoms' orbitals, made orthogonal by Löwdin's method, and our own script averages over energy, so counts and shares are approximate.", "A shell's centre is the mean energy of the middle 80% of its filled states, over all its element's atoms, and its marks are the means around their 10% and 90% points. Its count includes its share of the bonds, so a formally empty shell has one too.", "Energies are from the Fermi level, and states are counted down to −12 eV, or −17 for Hf 5d and Al 3p. A shell may have gaps between its marks, so its centre is a mean and needn't be a level. Weight in a distant band can pull a mark far out, and the centre too.", "Densities of states are of both spins, and are converged to about 5%, except beside narrow peaks and in dips. Those at the Fermi level are averaged over about 0.1 eV, so beside a steep edge they take in its tail.", "The rest of the states lies in shells that aren't named, such as most elements' outer s, or in no orbital, as between the atoms. Most metals' empty p shells aren't projected on, so their neighbours' counts and shares take in part of that weight.", "These states are calculated without spin–orbit coupling, which would split Hf 5d."], "structure": {"cell": {"a": 7.85, "c": 5.222}, "sites": [["Hf", "6g", 0.2492, 0, 0.25], ["Pd", "6g", 0.5969, 0, 0.25], ["Al", "4d", "1/3", "2/3", 0]], "relaxed_in": "r²SCAN", "starting_structure": "a calculated one from the Alexandria database"}, "values": {"filled_shells": {"Hf 5d": {"electrons_per_atom": 2.9, "centre_eV": -2.36, "lower_mark_eV": -5.3, "upper_mark_eV": -0.4}, "Pd 4d": {"electrons_per_atom": 9.2, "centre_eV": -4.24, "lower_mark_eV": -5.4, "upper_mark_eV": -2.8}, "Al 3p": {"electrons_per_atom": 2.4, "centre_eV": -3.59, "lower_mark_eV": -6.9, "upper_mark_eV": -0.6}}, "states_at_the_fermi_level_per_eV_per_atom": 0.5, "mean_states_per_eV_per_atom_in_ranges_from_the_fermi_level": {"−1.5 to 0 eV": 0.58, "−0.3 to 0 eV": 0.48, "0 to 0.3 eV": 0.48, "0 to 1.5 eV": 0.6}, "shares_at_the_fermi_level_percent": {"Hf 5d": 52, "Al 3p": 20, "Pd 4d": 12, "the rest": 16}, "states_at_the_fermi_level_per_eV_per_atom_of_its_element": {"Hf 5d": 0.7, "Pd 4d": 0.17, "Al 3p": 0.39}}, "ground_state": {"method": "r²SCAN", "program": "our DFT code", "energy_above_hull_meV_per_atom": 5, "magnetic_order": "none"}, "notes_on_the_results": {"notes": ["Within 1.5 eV of the Fermi level the density of states, per eV and atom and averaged over about 0.1 eV, is highest (1.21) at +0.85 eV. It stays above half of that from +0.68 to +1.23 eV. Within 1.5 eV of the Fermi level it is lowest (0.20) at +0.45 eV."]}, "run_times": {"this_property": ["Our DFT code, r²SCAN single point with density of states (16 atoms, 252 k-points, 1,300-point k-mesh for the density of states): 36 s on 16 vCPUs (AMD EPYC)."]}}